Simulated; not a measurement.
{"formula": "CuGaSnS4", "space_group": "I-4", "property": "relaxed structure and formation energy", "method": {"name": "r²SCAN", "program": "dft", "known_error": "On compounds other than oxides and halides in our tests, it missed measured formation enthalpies by 0.06 eV per atom and volumes by 1.6% on average. Its competing phases and elements may have used any of our builds. Put on one zero, their energies agreed within 0.13 meV per atom in nine of ten, but about one magnetic run in fifty ended in another state."}, "notes": ["A learned potential took the relaxation's first steps, and DFT finished it. No distortion of lower symmetry was looked for, except any that an order of spins or orbitals brings, so the crystal may be unstable against one.", "The values with spin–orbit coupling rest on a further run, with no atom moved. All the others leave it out.", "The hull is built from a list of measured and predicted phases of these elements, in the same method. Most of those were relaxed by a learned potential and then loosely by DFT, which in a few left the potential's cell as it was.", "In our tests the cohesive energies of 22 transition metals missed by 0.4 eV per atom on average, and a compound carries its elements' errors in proportion.", "Our list of phases has no other structure of this formula, so none was compared.", "r²SCAN puts Cu's and Ag's filled d levels too high, so such a compound's gap is typically 0.6 to 1.1 eV too narrow, and can close."], "values": {"formation_energy_eV_per_atom": -0.586, "energy_above_hull_meV_per_atom": 32, "cohesive_energy_eV_per_atom": 3.7, "band_gap_eV": 1.29, "gap_is_direct": true, "least_direct_gap_eV": 1.29, "density_g_per_cm3": 4.1, "volume_Å3_per_atom": 22.0, "magnetic_order": "none", "formation_energy_with_spin_orbit_eV_per_atom": -0.584, "band_gap_with_spin_orbit_eV": 1.27, "least_direct_gap_with_spin_orbit_eV": 1.27, "dimensions_of_bonding": 3, "is_polar": false, "nearest_neighbours_Å": {"Ga–S": 2.29, "Cu–S": 2.31, "Sn–S": 2.43}, "neighbours": {"Cu": "4 S at 2.31 Å [CuS₄ tetrahedron]", "Ga": "4 S at 2.29 Å [GaS₄ tetrahedron, angles 107 to 115°]", "Sn": "4 S at 2.43 Å [SnS₄ tetrahedron]", "S": "1 Ga at 2.29 Å, 1 Cu at 2.31 Å and 1 Sn at 2.43 Å"}, "shortest_distances_of_other_pairs_Å": {"Cu–Ga": 3.77, "Ga–Sn": 3.77, "Cu–Sn": 3.84}, "lowest_mixture_of_other_formulas": [{"formula": "CuGaS2", "space_group": "I-42d", "share_of_atoms": 0.571, "formation_energy_eV_per_atom": -0.712, "structure_is_from": "the Materials Project"}, {"formula": "SnS2", "space_group": "P-3m1", "share_of_atoms": 0.429, "formation_energy_eV_per_atom": -0.492, "structure_is_from": "the Materials Project"}], "energy_above_that_mixture_meV_per_atom": 32}, "structure": {"cell": {"a": 5.425, "c": 10.465}, "sites": [["Cu", "2a", 0, 0, 0], ["Ga", "2c", 0, 0.5, 0.25], ["Sn", "2b", 0, 0, 0.5], ["S", "8g", 0.2387, 0.2416, 0.8676]], "relaxed_in": "r²SCAN", "before_relaxation": {"source": "a calculated one, made by putting other elements into a structure from the Materials Project or the Crystallography Open Database and relaxing it with the learned potential PET-OMat", "space_group": "I-4", "cell": {"a": 5.485, "c": 10.517}, "sites": [["Cu", "2a", 0, 0, 0], ["Ga", "2c", 0, 0.5, 0.25], ["Sn", "2b", 0, 0, 0.5], ["S", "8g", 0.2379, 0.242, 0.8675]]}}, "notes_on_the_results": {"notes": ["Through its 4 S, Cu shares corners with 4 Ga and 4 Sn. Through its 4 S, Ga shares corners with 4 Cu and 4 Sn. Through its 4 S, Sn shares corners with 4 Cu and 4 Ga.", "The formation energy is relative to fcc Cu, α-Ga, grey Sn and orthorhombic S₈.", "No moments survive from a start with parallel spins.", "The band gap is direct, at Γ."]}, "run_times": {"relaxation_and_ground_state": ["The learned potential PET-MAD, first guess at the structure, which DFT may not use (7 atoms): 12 s on 4 vCPUs (AMD EPYC).", "r²SCAN single point, 3 runs (7 atoms): from 7 s (75 k-points, spin-polarised) to 12 s (245 k-points) on 4 vCPUs, summing to 28 s.", "r²SCAN relaxation (7 atoms, 75 k-points, 4 steps): 11 s on 4 vCPUs (Intel Xeon).", "r²SCAN single point with band energies, 2 runs (7 atoms, 75 k-points): 7 s (bands at 13 k-points) and 14 s (bands at 80 k-points) on 4 vCPUs (AMD EPYC).", "r²SCAN+SOC single point with band energies (7 atoms, 36 k-points, bands at 9 k-points): 16 s on 4 vCPUs (AMD EPYC).", "Together these used 5.9 vCPU-minutes."]}}